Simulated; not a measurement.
{"formula": "Dy3FeGaS7", "space_group": "P6_3", "property": "piezoelectric response", "method": {"name": "r²SCAN, from the Berry phases and stresses of strained cells, the Born charges and the vibrations at Γ, at 0 K, with those charges from Berry phases, and with the electronic permittivity in HSE06, in its magnetic order and averaged over that order's domains", "program": "our DFT code", "known_error": "In our tests of r²SCAN on three crystals like wurtzite, d₃₃ was 2 to 20% from the measured one, and a soft crystal's coefficients, or those whose electrons' and atoms' parts largely cancel, can be much further off; none of those tests used our PAW files with 4f in the core or was on a magnet."}, "notes": ["Perturbation theory here doesn't take r²SCAN with spin, so the electronic permittivity, on which k² and g rest in part, is HSE06's. In our tests HSE06's electronic permittivity was 5% below the measured one in MnO, and 7 to 25% below PBEsol+U's in four oxides.", "The coefficients are the independent ones of one structural domain, in Voigt's notation, with x along a and y in the plane of a and b. e is for a held strain, and d for a free crystal. Both change sign in the inverted crystal.", "The remaining notes are on the crystal's structure and ground state.", "Dy is calculated as trivalent, with its 4f electrons held in the core, so their moment and levels are left out. Its PAW file is pslibrary's, regenerated with an added f projector that was set by agreement with VASP.", "r²SCAN can choose the wrong magnetic order, or give one to a crystal that really has none."], "caution": "The crystal's structure or ground state is in some doubt; see the notes after the results.", "values": {"largest_longitudinal_e_C_per_m2": 1.0, "largest_longitudinal_d_pC_per_N": 12.1, "largest_shear_d_pC_per_N": 12.8, "size_of_hydrostatic_d_pC_per_N": 4.8, "largest_longitudinal_g_mV_m_per_N": 78.5, "largest_thickness_coupling_k2_percent": 6.0, "largest_shear_thickness_coupling_k2_percent": 3.6, "largest_clamped_film_e31f_C_per_m2": 0.5, "largest_harvesting_figure_GPa": 1.8, "e_C_per_m2": {"e14": 0.0, "e15": -0.15, "e31": 0.0, "e33": 1.0}, "d_pC_per_N": {"d14": -0.1, "d15": -3.8, "d31": -3.6, "d33": 12.1}, "elastic_constants_GPa": {"C11": 113, "C12": 43.1, "C13": 46.7, "C33": 111, "C44": 38.3}}, "structure": {"cell": {"a": 9.6, "c": 6.138}, "sites": [["Dy", "6c", 0.1547, 0.3774, 0], ["Fe", "2a", 0, 0, 0.1722], ["Ga", "2b", "1/3", "2/3", 0.5747], ["S", "2b", "1/3", "2/3", 0.2091], ["S", "6c", 0.0887, 0.5684, 0.7328], ["S", "6c", 0.1031, 0.2383, 0.4124]], "relaxed_in": "r²SCAN", "starting_structure": "a measured one from the Crystallography Open Database"}, "ground_state": {"method": "r²SCAN", "program": "our DFT code", "energy_above_hull_meV_per_atom": 15, "magnetic_order_without_4f_moments": "antiferromagnetic", "kind_of_order_is_decided_in_this_method": false}, "notes_on_the_results": {"notes": ["The longitudinal e is largest in size along c, at +1.00 C/m². Of that, +0.09 comes from the electrons with the atoms held, and +0.91 from the atoms' shifts.", "A plate's most nearly longitudinal thickness vibration has a coupling k² of up to 6.0%, with the plate's normal along c. Along it, the static permittivity with the cell held is 16.0, and the stiffness against stretching is 111 GPa. A shear thickness vibration's k² is up to 3.6%, with the normal along any direction 33° from c. Its motion is along (x, y, z) = (0.83, 0.00, −0.56) if the normal lies between x and z, with an e of 0.42 C/m² in size and a stiffness at zero field of 33.5 GPa. The static permittivity along that normal is 15.9.", "In a film that its substrate holds in the plane, the transverse coefficient e₃₁,f, which is the charge on its faces for a stretch in the plane, is up to 0.50 C/m² in size, with the film's normal along any direction 58° from c. With that normal, e₃₁,f is +0.50 C/m² for a stretch along (x, y, z) = (−0.52, −0.01, 0.85) if the normal lies between x and z, against −0.02 for one across that. Of the +0.50, +0.10 comes from the electrons with the atoms held, and +0.40 from the atoms' shifts. The harvesting figure e₃₁,f²/ε is up to 1.8 GPa, with the normal along any direction 59° from c, where the film's relative permittivity is 16.0.", "In size, the largest longitudinal d is 12.1 pC/N, along c. The largest voltage coefficient g of a plate with electrodes on its faces, which is d over the free crystal's permittivity, both along its normal, is 78.5 mV m/N, along c. The largest shear coefficient of any cut is 12.8 pC/N in size, with the field along any direction 33° from c, and the shear in a plane that contains the field. The hydrostatic coefficient, which is the polarisation that an equal pressure on all sides gives, is 4.8 pC/N in size. For a field along the polar axis, in whichever sense gives the larger result, the least of the three principal strain coefficients is −3.9 pC/N.", "A comparison in PBEsol, with a U of 3.5 eV on Fe, on the crystal relaxed again, gave no result. Under a small strain the magnetic atoms' orbitals changed their filling, so the response couldn't be followed. That relaxation, and any run in PBEsol with phonons or Berry phases, count in this record's times, but not in its values.", "The remaining notes are on the crystal's structure and ground state.", "The magnetic order is undecided, since the states that were compared may fill their orbitals differently.", "A distortion to a lower symmetry strains the crystal by up to 0.5% and shifts atoms by up to 0.04 Å, which is averaged out in the structure that is given.", "Without a U, the gap in r²SCAN of a compound with moments on an open d shell can be several times too narrow."]}, "run_times": {"this_property": ["Our DFT code, r²SCAN finite-difference Γ-point phonons with their ground state (24 atoms, 48 k-points, spin-polarised): 2.8 h on 16 vCPUs (Intel Xeon).", "Our DFT code, r²SCAN single point with Berry-phase polarisation, 82 runs (24 atoms, spin-polarised): from 78 s (96 k-points) to 11 min (200 k-points) on 16 vCPUs (Intel Xeon), summing to 4.6 h.", "Our DFT code, HSE06 single point (24 atoms, 24 k-points, spin-polarised): 47 min on 16 vCPUs (Intel Xeon).", "Our DFT code, HSE06 DFPT permittivity and Born charges with their ground state (24 atoms, 24 k-points, spin-polarised): 3.6 h on 32 vCPUs (Intel Xeon).", "Our DFT code, PBEsol+U single point, 2 runs (24 atoms, 24 k-points, spin-polarised): 27 to 44 s each on 16 vCPUs (AMD EPYC).", "Our DFT code, PBEsol+U single point, 2 runs (24 atoms, 12 k-points, spin-polarised, light settings): 34 to 39 s each on 4 vCPUs (Intel Xeon).", "Our DFT code, PBEsol+U search for the lowest filling of the orbitals, 2 runs (24 atoms, 9 k-points, spin-polarised, light settings): 45 to 64 s each on 4 vCPUs (Intel Xeon).", "Our DFT code, PBEsol+U relaxation, 2 runs (24 atoms, spin-polarised): 5.5 min (90 k-points, 2 steps) and 8.0 min (24 k-points, 14 steps) on 16 vCPUs (AMD EPYC).", "Our DFT code, PBEsol+U single point with band energies, 6 runs (24 atoms, 90 k-points, spin-polarised): from 72 s (bands at 7 k-points) to 2.9 min (bands at 90 k-points) on 16 vCPUs (AMD EPYC), summing to 12 min.", "Our DFT code, PBEsol+U DFPT Γ-point phonons, permittivity and Born charges with their ground state (24 atoms, 36 k-points, 288-point k-mesh for the field's response in a reduced basis, spin-polarised): 1.7 h on 32 vCPUs (Intel Xeon).", "Our DFT code, PBEsol+U single point with Berry-phase polarisation, 8 runs (24 atoms, 96 k-points, spin-polarised): 5.3 to 11 min each on 16 vCPUs (Intel Xeon), summing to 67 min.", "Together these used 325 vCPU-hours."]}}